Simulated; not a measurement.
{"formula": "Er5Ge3C", "space_group": "P6_3/mcm", "property": "Bader charges", "method": {"name": "r²SCAN, with Bader's analysis of the density", "program": "our DFT code", "known_error": "In our tests on ten compounds of lanthanides with 4f in the core, our DFT code's charge on the lanthanide was 0.03 to 0.08 e higher than VASP's, and no other element's differed by more."}, "notes": ["Sites are numbered by element in the order of the structure's list, and are given only where an element's atoms differ by 0.05 e or more.", "A Bader charge is not an oxidation state: in a salt it's usually smaller, and in an alloy it also counts how the atoms share the space.", "Our own script averages the atoms' charges, and gives any maximum of the density on a bond between two like atoms of a non-metal or metalloid to those atoms.", "Electrons between the atoms, as in an electride, count as an atom's unless the density has a maximum there.", "The remaining notes are on the crystal's structure and ground state.", "Er is calculated as trivalent, with its 4f electrons held in the core, so their moment and levels are left out. Its PAW file is pslibrary's, regenerated with an added f projector that was set by agreement with VASP."], "structure": {"cell": {"a": 8.357, "c": 6.41}, "sites": [["Er", "4d", "1/3", "2/3", 0], ["Er", "6g", 0.2199, 0, 0.25], ["Ge", "6g", 0.5895, 0, 0.25], ["C", "2b", 0, 0, 0]], "relaxed_in": "r²SCAN", "starting_structure": "a calculated one from the Materials Project"}, "values": {"mean_charges_e": {"Er": 1.56, "Ge": -1.91, "C": -2.07}, "charges_of_unlike_sites_e": {"Er1": 1.47, "Er2": 1.62}, "mean_basin_volumes_Å3": {"Er": 16.5, "Ge": 31.5, "C": 16.8}}, "ground_state": {"method": "r²SCAN", "program": "our DFT code", "energy_above_hull_meV_per_atom": 15, "magnetic_order_without_4f_moments": "none"}, "run_times": {"this_property": ["Our DFT code, r²SCAN single point with Bader charges (18 atoms, 288 k-points): 62 s on 4 vCPUs (AMD EPYC)."]}}